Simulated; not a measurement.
{"formula": "CoSnO3", "space_group": "R3c", "property": "magnetic ground state among collinear orders", "method": {"name": "r²SCAN+U (U = 2.3 eV on Co)", "program": "dft", "known_error": "On oxides and halides with a U in our tests, it told rightly whether a magnet has a net moment or is an antiferromagnet in 158 of 184, missed measured ordered moments by 0.3 μB on average, and gave an order to 10 of 11 that really have none. Its competing phases and elements may have used one too. Put on one zero, their energies agreed within 0.13 meV per atom in nine of ten, but about one magnetic run in fifty ended in another state."}, "notes": ["The moments are spins alone, and a site's is that within a sphere whose radius is about 0.4 of its atom's shortest bond.", "The values with spin–orbit coupling rest on a further run, with no atom moved and the spins started along c. All the others leave it out.", "In our tests on oxides, the gap in r²SCAN with a U missed measured ones by 0.5 eV on average, and was about as often too wide as too narrow."], "caution": "Some of these results are doubtful; see the notes after them.", "structure": {"cell": {"a": 5.285, "c": 13.996}, "sites": [["Co", "6a", 0, 0, 0], ["Sn", "6a", 0, 0, 0.2128], ["O", "18b", 0.0382, 0.3601, 0.2796]], "relaxed_in": "r²SCAN+U (U = 2.3 eV on Co)", "starting_structure": "a calculated one from the Alexandria database"}, "values": {"magnetic_order": "antiferromagnetic", "kind_of_order_is_decided_in_this_method": true, "net_moment_μB_per_formula_unit": 0.0, "site_moments_μB": {"Co": [2.57, -2.57]}, "with_spin_orbit": {"sizes_of_spin_moments_μB": {"Co": 2.57}}, "without_it_on_the_same_k_points": {"sizes_of_spin_moments_μB": {"Co": 2.57}}, "list_of_orders": [{"order": "the ground state's order (spins opposed in all of the Co–Co pairs at 3.84 Å and none at 5.28 Å)", "energy_meV_per_magnetic_atom": -16.8}, {"order": "spins opposed in 2/3 of the Co–Co pairs at 3.84 Å and 2/3 at 5.28 Å", "energy_meV_per_magnetic_atom": -11.6}, {"order": "spins opposed in half of the Co–Co pairs at 3.84 Å and none at 5.28 Å", "energy_meV_per_magnetic_atom": -8.7}, {"order": "spins opposed in half of the Co–Co pairs at 3.84 Å and 2/3 at 5.28 Å", "energy_meV_per_magnetic_atom": -8.7}, {"order": "parallel spins", "energy_meV_per_magnetic_atom": 0}]}, "ground_state": {"method": "r²SCAN+U", "program": "dft", "energy_above_hull_meV_per_atom": 11}, "notes_on_the_results": {"notes": ["By their coarse meshes of k-points, the list's energies can be several meV off.", "Spins are opposed in all of the Co–Co pairs at 3.84 Å and in none at 5.28 Å. The spins form alternating (001) layers, 2.3 Å apart.", "This is the lowest state found from seven collinear starts. The list's distances and energies, per Co, are from rougher runs with fewer k-points, on the structure relaxed from parallel spins. With the full k-points, and relaxed only where that promised a gain, this state lies 16.8 meV per Co below parallel spins. Relaxing this order promised next to no gain, so its structure is the one to which the parallel start relaxed. The list leaves out further states, from −6.1 up.", "The electrons with a U may settle in several states, and this is the lowest that a search found in this cell."]}}